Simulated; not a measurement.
{"formula": "Ca2HfZrO6", "space_group": "P2_1/c", "property": "Seebeck coefficient against doping and temperature", "of": {"carriers": "holes"}, "method": {"name": "Boltzmann equation at a constant relaxation time, on r²SCAN's bands with spin–orbit coupling", "program": "The DFT code and BoltzTraP2 26.3.1", "known_error": "In our only tests with gaps over 1 eV in r²SCAN, on three oxides and TiCoSb, whose gaps reach 2.2 eV, it fell short of all 14 measured coefficients, typically by a third."}, "notes": ["BoltzTraP2 interpolated the bands from 167 k-points that symmetry leaves distinct, and misses further points near the edges by about 2 meV.", "Each mass is that of one parabolic band with as many holes and the same conductivity or Seebeck coefficient.", "The values without an axis are for grains of all orientations side by side. In so low a symmetry the axes are the conductivity's principal ones, which are found anew at each doping and temperature.", "While one sign of carrier conducts, the coefficient depends on how the relaxation time changes with energy, and not on its length. The second set of values has scattering in proportion to the density of states, which in doped crystals missed measurements by more, nearly always falling short, and sometimes had the wrong sign.", "Doping only moves the Fermi level in the static crystal's bands, which is crude at 10²¹ per cm³. Phonon drag and polarons are left out, and whether the crystal can be so doped or so heated isn't calculated.", "The remaining notes are on the crystal's structure and ground state.", "The gap in r²SCAN is typically 20 to 30% too narrow, by our tests."], "caution": "Some of these results are doubtful; see the notes after them.", "values": {"net_doping_per_cm3": [1e+18, 1e+19, 1e+20, 1e+21], "seebeck_coefficient_microvolt_per_K": {"300 K": [622, 425, 243, 113], "600 K": [788, 590, 394, 216], "900 K": [872, 674, 476, 286]}, "seebeck_coefficient_with_scattering_by_density_of_states_microvolt_per_K": {"300 K": [504, 308, 128, -6], "600 K": [662, 464, 268, 87], "900 K": [748, 550, 352, 162]}, "seebeck_coefficient_by_axis_microvolt_per_K": {"best conducting": {"300 K": [599, 402, 216, 75], "600 K": [752, 554, 358, 181], "900 K": [838, 640, 442, 253]}, "second": {"300 K": [648, 452, 273, 164], "600 K": [840, 642, 445, 255], "900 K": [905, 707, 509, 314]}, "third": {"300 K": [704, 508, 326, 149], "600 K": [822, 624, 428, 245], "900 K": [897, 698, 501, 308]}}, "conductivity_over_relaxation_time_1e18_per_ohm_m_s": {"300 K": [0.014, 0.14, 1.3, 7.5], "600 K": [0.0054, 0.054, 0.53, 4.4], "900 K": [0.0034, 0.034, 0.33, 3.1]}, "conductivity_over_relaxation_time_by_axis_1e18_per_ohm_m_s": {"best conducting": {"300 K": [0.03, 0.29, 2.6, 12], "600 K": [0.0089, 0.088, 0.85, 6.5], "900 K": [0.0046, 0.046, 0.46, 4.1]}, "second": {"300 K": [0.0066, 0.066, 0.61, 5.8], "600 K": [0.0041, 0.041, 0.4, 3.8], "900 K": [0.0031, 0.031, 0.3, 2.9]}, "third": {"300 K": [0.0059, 0.059, 0.59, 4.5], "600 K": [0.0034, 0.034, 0.33, 3.0], "900 K": [0.0024, 0.024, 0.24, 2.3]}}, "fermi_level_below_the_valence_band_top_eV": {"300 K": [-0.12, -0.06, 0.01, 0.09], "600 K": [-0.34, -0.22, -0.1, 0.02], "900 K": [-0.6, -0.42, -0.24, -0.06]}, "conductivity_mass_in_electron_masses": {"300 K": [2.0, 2.0, 2.2, 3.7], "600 K": [5.2, 5.2, 5.3, 6.4], "900 K": [8.4, 8.4, 8.5, 9.1]}, "seebeck_mass_in_electron_masses": {"300 K": [2.7, 2.7, 3.0, 4.2], "600 K": [4.9, 4.9, 5.0, 5.5], "900 K": [6.3, 6.3, 6.3, 6.5]}, "highest_power_factor_over_relaxation_time_1e10_W_per_m_K2_s": {"300 K": 9.8, "600 K": 21, "900 K": 25}, "doping_at_that_power_factor_per_cm3": {"300 K": 6e+20, "600 K": 1e+21, "900 K": 1e+21}, "seebeck_coefficient_at_that_power_factor_microvolt_per_K": {"300 K": 136, "600 K": 216, "900 K": 286}, "gap_of_these_bands_eV": 4.74}, "structure": {"cell": {"a": 5.567, "b": 5.753, "c": 9.737, "beta": 124.85}, "sites": [["Ca", "4e", 0.2367, 0.051, 0.7501], ["Hf", "2a", 0, 0, 0], ["Zr", "2d", 0.5, 0, 0.5], ["O", "4e", 0.1407, 0.2016, 0.4436], ["O", "4e", 0.2449, 0.6998, 0.444], ["O", "4e", 0.3549, 0.0401, 0.2489]], "relaxed_in": "r²SCAN", "starting_structure": "a calculated one from the Alexandria database"}, "ground_state": {"method": "r²SCAN", "program": "dft", "energy_above_hull_meV_per_atom": 0, "magnetic_order": "none"}, "notes_on_the_results": {"notes": ["The bands have a gap of 4.74 eV, against a gap of 4.77 eV without spin–orbit coupling.", "Within 0.3 eV of their top, the valence bands have maxima at Γ (one valley), at Γ (one valley, 0.06 eV lower), at the zone-boundary point k = (0.5, 0.5, −0.5) (one valley, 0.13 eV lower), at the zone-boundary point k = (0, 0, 0.5) (one valley, 0.14 eV lower) and further off at other points. Here k is in the reciprocal axes of the conventional cell. Valleys with a barrier of under 15 meV between them count as one.", "The highest power factor is sought among the dopings of 10¹⁷ to 10²¹ per cm³ that give the coefficient the carriers' own sign, and leave the Fermi level within 0.5 eV of the gap. At 600 and 900 K it is still rising at one of those limits."]}, "run_times": {"this_property": ["r²SCAN+SOC single point with band energies, 3 runs (20 atoms, 36 k-points): from 30 s (bands at 19 k-points) to 57 s (bands at 48 k-points) on 16 vCPUs, summing to 2.2 min.", "BoltzTraP2, band interpolation and Boltzmann transport (20 atoms, 22 bands, 167 irreducible k-points): 9 s on 4 vCPUs (AMD EPYC).", "BoltzTraP2, band interpolation and search for valleys (20 atoms, 22 bands, 167 irreducible k-points): 4 s on 4 vCPUs (AMD EPYC).", "Together these used 36 vCPU-minutes."]}}